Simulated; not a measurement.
{"material": "amorphous Si₅₂B₃₀Ca₁₀La₈ oxide", "nominal_atomic_percent": {"B": 11.07, "Ca": 3.69, "La": 2.95, "O": 63.1, "Si": 19.19}, "how_its_cells_were_made": "The learned potential PET-MAD-S 1.6 cooled 6 melts of about 99 atoms (starting temperature 4000 to 4400 K) at 110 to 120 K/ps, with its pressure corrected to DFT's, to 45% of their starting temperature, and then to 300 K in a few ps. VASP, in r²SCAN+rVV10 without spin, then relaxed each glass's atoms and volume at 0 K. Springs kept the hot anions from pairing. So fast a quench leaves more disorder than a real glass has, and the composition may really crystallise or unmix.", "cell": "Number 3 of 6. One cell's values scatter about the glass's.", "atoms_in_the_cell": {"B": 11, "Ca": 4, "La": 3, "O": 63, "Si": 19}, "structure": {"method": "A learned potential's quench, last relaxed in r²SCAN+rVV10 by our DFT code.", "cubic_cell_side_angstrom": 10.927, "positions_angstrom": {"B": [[3.25, 0.43, 4.6], [2.23, 2.99, 7.25], [7.26, 4.9, 0.05], [2.9, 2.54, 3.28], [2.62, 5.14, 8.54], [6.12, 8.83, 8.42], [7.4, 4.44, 2.92], [0.67, 1.47, 5.91], [2.36, 3.36, 0.91], [9.95, 4.78, 3.12], [1.13, 10.37, 7.24]], "Ca": [[4.59, 8.67, 5.32], [2.88, 5.57, 4.86], [5.25, 0.68, 7.59], [8.93, 7.41, 10.36]], "La": [[10.76, 5.03, 7.49], [5.85, 2.25, 4.13], [6.61, 1.93, 0.22]], "O": [[6.12, 6.15, 8.68], [3.37, 8.78, 0.28], [10.48, 3.57, 9.22], [10.25, 2.87, 0.89], [10.48, 1.48, 5.16], [10.35, 3.77, 3.94], [2.94, 10.02, 4.43], [9.24, 10.17, 8.19], [7.11, 7.55, 4.39], [9.82, 8.1, 6.67], [2.52, 1.34, 3.88], [0.56, 8.77, 4.59], [9.11, 0.97, 10.38], [6.59, 2.09, 6.39], [3.56, 3.51, 3.94], [8.83, 1.74, 7.85], [0.86, 0.03, 8.43], [2.44, 4.35, 7.29], [7.33, 3.95, 8.04], [1.08, 9.32, 10.48], [5.71, 8.8, 9.75], [2.58, 2.99, 10.53], [10.38, 5.43, 0.17], [1.25, 0.27, 6.16], [8.86, 6.01, 8.53], [4.92, 1.98, 9.61], [7.47, 8.4, 8.18], [6.3, 9.9, 3.79], [8.67, 4.96, 2.74], [5.36, 0.76, 2.07], [8.95, 3.47, 6.04], [5.35, 9.29, 7.42], [8.17, 2.04, 3.96], [4.96, 6.4, 5.4], [1.57, 5.84, 8.89], [2.88, 7.6, 3.95], [0.76, 0.94, 10.89], [7.89, 9.64, 5.86], [7.49, 6.13, 0.38], [6.78, 3.53, 2.16], [1.35, 7.1, 0.9], [0.02, 5.65, 2.7], [1.3, 9.02, 7.1], [1.63, 9.31, 2.21], [9.96, 0.41, 1.9], [5.96, 4.39, 10.63], [2.68, 2.53, 1.91], [1.84, 4.59, 1.14], [6.69, 4.88, 4.06], [8.22, 3.89, 10.71], [2.88, 2.1, 8.03], [4.76, 6.69, 0.01], [7.43, 5.96, 6.36], [3.86, 4.99, 9.09], [9.52, 8.9, 0.84], [2.97, 0.34, 9.89], [7.55, 10.6, 1.5], [6.98, 0.42, 9.14], [4.33, 0.71, 5.37], [8.86, 9.38, 3.39], [5.58, 8.91, 1.46], [1.19, 2.67, 6.39], [0.95, 6.56, 6.02]], "Si": [[5.14, 5.57, 9.85], [9.05, 9.97, 1.87], [0.44, 8.07, 6.05], [10.27, 1.28, 0.59], [9.43, 2.63, 4.68], [1.42, 10.79, 9.93], [4.89, 8.3, 0.12], [1.86, 8.6, 0.77], [8.61, 9.05, 7.2], [0.69, 5.7, 1.22], [7.44, 5.57, 7.93], [8.54, 0.55, 8.89], [9.86, 3.94, 10.62], [7.86, 2.78, 7.07], [3.35, 1.91, 9.62], [6.5, 6.18, 5.06], [6.1, 10.27, 2.17], [1.95, 8.88, 3.74], [7.63, 9.09, 4.36]]}}, "density": {"method": "The volume that VASP's r²SCAN+rVV10 gave after the learned potential's quench.", "known_error": "It was 4% from the measured density (root mean square) in 45 oxide glasses and dense films.", "g_per_cm3": 2.85}, "thermal_conductivity": {"method": "Calculated by the harmonic theory of Allen and Feldman, in r²SCAN+rVV10 without spin, by our plane-wave PAW DFT code. That relaxed the cell's atoms again at its volume, to 0.003 eV/Å, and found its force constants by perturbation theory, at 500 eV and Γ. They were interpolated to 4×4×4 wavevectors, with the long-ranged forces of the Born charges. A mode's diffusivity sums its couplings to the others by the heat flux, and we gave that sum's delta function a Gaussian's standard deviation of 1.5 meV, which is four spacings of the lower half of the modes. The modes have Bose–Einstein statistics, and the structure is frozen at every temperature. Anharmonicity, the long free paths of sound waves, any electrons' heat and a film's interfaces are left out.", "known_error": "It usually reads low, and it failed its check on films. For about 55 bulk oxide glasses at room temperature, it gave a median 0.8 of the measured value, and 0.65 to 1.1 for eight in ten. About a quarter of those were measured as diffusivities, which we multiplied by our own heat capacities. For 19 oxide and nitride films the median was 0.8 too, but that range was 0.5 to 1.6, and it predicted the changes between one laboratory's films no better than assuming none. In–Zn and In–Ga–Zn oxides read 0.45 to 0.75, and no oxide of Hf or Zr could be checked. Other temperatures are nearly unchecked, and the cold values can be much lower still, as Si₃N₄'s was at 100 K.", "at_300_k_w_per_m_k": 0.75, "along_x_y_and_z_at_300_k_w_per_m_k": [0.706, 0.752, 0.792], "by_temperature_w_per_m_k": {"100 K": 0.397, "150 K": 0.534, "200 K": 0.629, "250 K": 0.698, "300 K": 0.75, "400 K": 0.824, "500 K": 0.871, "600 K": 0.903}}, "dielectric_response": {"method": "Perturbation theory in r²SCAN+rVV10 by our DFT code, on a shifted 2×2×2 mesh, with the ions' part from the harmonic modes at Γ. One soft mode can dominate that part in a cell.", "known_error": "These weren't themselves checked against measurements. In 356 oxide cells both constants were a median 2% above those of a method in VASP, whose static constant erred by about 25% against measured oxides. That one was 1.6 to 1.8 times too high for five of nine films with much La or Zr, and only 0.4 to 0.6 of the four highest measured constants, those of Nb₂O₅, SrTa₂O₆, LaLuO₃ and a bismuth borate.", "electronic_dielectric_constant": 2.55, "static_dielectric_constant": 6.53, "mean_born_charges_e": {"B": 2.27, "Ca": 2.38, "La": 3.84, "O": -1.72, "Si": 3.27}}, "run_times": ["r²SCAN+rVV10 relaxation, perturbation theory with a field and Allen–Feldman sums in our DFT code (100 atoms): 433 s on 16 vCPUs (AMD EPYC)."]}